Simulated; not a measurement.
{"formula": "Ga4GeSb2Te", "space_group": "I-42m", "property": "point defect", "of": {"defect": "N on Te's site"}, "method": {"name": "HSE06 supercell at one k-point, with the atoms held where r²SCAN+rVV10 left them after a search in PBEsol, and corrected for its size", "program": "VASP 6.6.1, with our DFT code for the band gap and the permittivities, and pydefect 0.10.1 for the correction", "known_error": "Only two deep acceptors' levels were checked, which were 0.06 and 0.13 eV deeper than measured."}, "notes": ["Charges from +1 to −1 were calculated, in a supercell of 48 atoms whose images lie 11.3 Å apart. There, at one mean-value k-point, away from Γ, VASP relaxed nine defect structures with PBEsol, and then, with r²SCAN+rVV10, the best at each charge that the defect held. A relaxation stops, often at its first step in the second functional, once it is predicted to gain under 4 meV more in the first or 8 meV in the second, and that gain is counted. One that runs out of steps may have up to 50 meV left. The size correction (after Kumagai and Oba) uses a static permittivity of 16.1 to 16.5 by axis.", "Only the nearest neighbours are listed, so longer bonds may be left out.", "A shallow level's depth isn't the hybrid's own, since the model takes its mass and permittivity from the study in r²SCAN.", "The remaining notes are on the crystal's structure and ground state.", "The ground state's two gaps alone don't show whether spin–orbit coupling has inverted the bands.", "Without spin–orbit coupling, a narrow gap in r²SCAN+rVV10 of a compound of Sb, Te, Hg or Tl can be too wide as well as too narrow.", "With spin–orbit coupling a gap in r²SCAN+rVV10 is usually too narrow, unless the bands are inverted, so it needn't be nearer the real one than the gap without."], "caution": "Some of these results are doubtful; see the notes after them.", "values": {"host_band_gap_eV": 0.91, "stable_charges": [0, -1], "transition_levels": [{"charges": "0/-1", "above_valence_band_eV": 0.01, "below_conduction_band_eV": 0.9, "kind": "shallow acceptor"}]}, "structure": {"cell": {"a": 6.022, "c": 12.047}, "sites": [["Ga", "8i", 0.228, 0.228, 0.1223], ["Ge", "2a", 0, 0, 0], ["Sb", "4d", 0, 0.5, 0.25], ["Te", "2b", 0, 0, 0.5]], "relaxed_in": "r²SCAN+rVV10", "starting_structure": "a calculated one, made by putting other elements into a structure from the Materials Project or the Crystallography Open Database and relaxing it with the learned potential PET-OMat"}, "ground_state": {"method": "r²SCAN+rVV10", "program": "our DFT code", "energy_above_hull_meV_per_atom": 5, "magnetic_order": "none"}, "notes_on_the_results": {"notes": ["VASP then ran HSE06 on two of the defect's structures and on the perfect cell, with the atoms held. Those are the states that were stable in r²SCAN or might become so, and the hybrid hasn't tested any other charge. The valence-band top is the perfect cell's highest level, moved by r²SCAN's step from its k-point to the true top, and the gap of 0.9 eV is HSE06's by our DFT code. These values leave out spin–orbit coupling, which narrows the ground state's gap by 0.19 eV.", "As the Fermi level rises through the gap, the defect's charge goes from 0 to −1. (0/−1) is shallow: no deeper state of its hole was found, and a hydrogen-like model with a calculated band mass of 0.26 free-electron masses binds it by roughly 0.013 eV. No positive state was found to be stable in the gap.", "Counting from the valence-band top, the study from r²SCAN+rVV10's energies, in the same gap, has (0/−1) shallow, about 0.013 eV from the valence-band top by a hydrogen-like model.", "At a charge of −1, it has 4 Ga at 2.10 Å, where Te had 4 Ga at 2.75 Å.", "In HSE06 some of the charge is in a band at a charge of 0, so that state is left out.", "These further numbers aren't settled. A state at a charge of 0 isn't counted, since some of the charge is in a band. If it is counted, then by HSE06's own states, at 0 and −1, (0/−1) lies 0.17 eV inside the valence band. The energy of so spread a hole depends on the cell. At its one k-point, the perfect crystal's highest filled level lies 0.48 eV below the valence-band top, and the hole gains up to 0.10 eV by exchange with itself."]}, "run_times": {"this_property": ["Our DFT code, r²SCAN single point, 2 runs (8 atoms): 8 s (75 k-points) and 9 s (200 k-points) on 4 vCPUs (Intel Xeon).", "Our DFT code, r²SCAN single point with band energies, 3 runs (8 atoms, 5×5×5 k-mesh): from 9 s (bands at 4 k-points) to 20 s (bands at 70 k-points) on 4 vCPUs (Intel Xeon), summing to 39 s.", "Our DFT code, HSE06 single point with band energies (8 atoms, 75 k-points, bands at 1 k-point): 53 s on 16 vCPUs (AMD EPYC).", "Our DFT code, r²SCAN DFPT Γ-point phonons, permittivity and Born charges with their ground state (8 atoms, 200 k-points, further k-points of its own for the field's response): 2.4 min on 16 vCPUs (Intel Xeon).", "pydefect, finite-size charge corrections, 9 runs: 2 to 3 s each on 4 vCPUs (AMD EPYC), summing to 21 s.", "Its runs, timed or not, include those on the perfect crystal, and the semilocal search for the defect's structures."]}}